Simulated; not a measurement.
{"formula": "BaZnO2", "space_group": "P3_121", "property": "barrier to an ion's migration", "of": {"ion": "Zn", "charge": 2, "mechanism": "vacancy", "path": "the easiest"}, "method": {"name": "r²SCAN in a supercell, on paths from nudged elastic bands in the learned potential PET-MAD", "program": "The DFT code, with UPET 0.3.1 and ASE 3.30 for the paths", "known_error": "For doubly charged ions in crystals without moments we have compared only four barriers with measurements, which plain r²SCAN missed by 0.1 to 0.3 eV, three of them too low."}, "notes": ["The barrier is the least energy, above the lowest form of one isolated vacancy, at which the hops that were found join into an endless path. The energy to make the vacancy, its binding to other defects, and zero-point motion are left out.", "The supercell has 72 atoms and repeats every 10.2 Å, with the crystal's lattice held. The vacancy is made by removing Zn²⁺, against a uniform background charge, so no polaron goes with it.", "The potential's own values and the size corrections come from structures that the learned potential PET-MAD relaxed and DFT didn't. The potential was trained on r²SCAN, and has no notion of charge.", "Each energy has its own size correction, for the strain between the defect and its periodic copies, which the potential finds in a cell of 216 atoms. By a sum over point charges, the charge's interaction with its copies makes the barrier too high by about 1.2 eV divided by the static permittivity, which wasn't calculated.", "The search follows a limited number of forms and hops, and can miss a lower path.", "Fixed settings of the search for hops, unless a run says otherwise: BFGS relaxes the defect's forms to 0.015 eV/Å or for 150 steps, whichever comes first. A band starts with 5 to 9 images between its ends, and has springs of 1 eV/Å² and the improved tangent. FIRE moves it to 0.3 eV/Å or for 25 steps, and then, with its top image climbing and looser limits for the others, to 0.04 eV/Å or for 80 steps. A band that passes a resting place is split there. A top image that hasn't settled is then moved on its own, by BFGS. A hop is given up if its ends relax to other places, if over 0.12 eV/Å is left on its top image, or if an atom jumps over 2.2 Å between images. In a larger cell BFGS relaxes each form and saddle to 0.01 eV/Å or for 110 steps, with a saddle kept from moving along its band. Any band still running 120 minutes into the search is stopped, and so is any relaxation at 180 minutes.", "Fixed settings of DFT's correction of a hop: it takes up to 10 quasi-Newton steps, which start from the potential's force constants and move no atom over 0.2 Å. They end once the next is predicted to change the energy by under 0.02 eV, or 0.06 after the last that is allowed, and that change is added. A saddle whose first forces reach 0.15 eV/Å (rms) is also tested by a step off it.", "The remaining notes are on the crystal's structure and ground state.", "The gap in r²SCAN is typically 20 to 30% too narrow, by our tests."], "values": {"barrier_eV": 2.19, "path_crosses_the_crystal": "along c", "hops_calculated_in_DFT": [{"between": "two Zn sites", "length_Å": 4.8, "saddle_above_the_lowest_form_eV": 2.19}], "neighbours_of_the_moving_ion": {"at_the_limiting_saddle": "3 O at 1.96 to 2.00 Å", "nearest_other_atom_there": "O at 2.57 Å", "nearest_O_there_had_they_not_moved": "2.22 to 2.48 Å", "nearest_O_when_it_is_on_its_lattice_site": "4 at 1.92 to 2.02 Å"}, "size_correction_in_the_barrier_eV": -0.01, "by_the_learned_potential_alone": {"barrier_eV": 2.06, "energies_along_the_limiting_hop_without_size_correction_eV": [0.0, 0.15, 0.67, 1.53, 2.07, 1.98, 2.06, 1.63, 0.71, 0.15, 0.01], "limiting_hop_bows_by_Å": 0.4}}, "structure": {"cell": {"a": 5.881, "c": 6.729}, "sites": [["Ba", "3a", 0.346, 0, "1/3"], ["Zn", "3b", 0.4162, 0, "5/6"], ["O", "6c", 0.1272, 0.7036, 0.9593]], "relaxed_in": "r²SCAN", "starting_structure": "a measured one from the Crystallography Open Database"}, "ground_state": {"method": "r²SCAN", "program": "dft", "energy_above_hull_meV_per_atom": 0, "magnetic_order": "none"}, "notes_on_the_results": {"notes": ["In the potential, and before any correction for the cell's size, the limiting hop has a resting place on the way, 0.09 eV below the saddle.", "On the potential's vacancy and saddle, r²SCAN found forces of 0.08 eV/Å (rms). Relaxing them in r²SCAN moved atoms by up to 0.09 Å. That took 1 step for the vacancy and 1 step for the saddle.", "Joining hops into one network in all three directions takes 2.86 eV, by a calculation that rests partly on structures which only the potential relaxed.", "In the supercell the potential has 2.07 eV for the saddle that limits its own easiest path, and on the same structures, with no atom moved, a second potential, PET-OMat, has 1.86 eV."]}, "run_times": {"this_property": ["The learned potential PET-MAD, relaxations and nudged elastic bands for a vacancy's hops (71 atoms, at least 3 paths, minima and saddles relaxed again with 215 atoms): 2.4 min on 16 vCPUs (Intel Xeon).", "The learned potential PET-MAD, finite-difference Hessian to precondition DFT's steps, 2 runs (71 atoms): 62 to 73 s each on 4 vCPUs (AMD EPYC).", "r²SCAN single point, 4 runs (71 atoms, 1 k-point, charged cell): 32 to 62 s each on 4 vCPUs (AMD EPYC), summing to 2.7 min.", "Together these used 58 vCPU-minutes."]}}